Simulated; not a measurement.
{"formula": "Rh2Pd3Pt2", "space_group": "C2/m", "property": "Bader charges", "method": {"name": "r²SCAN, with Bader's analysis of the density", "program": "our DFT code", "known_error": "In our tests on over 100 crystals, our DFT code's and VASP's mean charges of an element differed by 0.01 e in the median, and by about 0.3 e at most, in perchlorates, where our DFT code's match a calculation with all the electrons."}, "notes": ["A Bader charge is not an oxidation state: in a salt it's usually smaller, and in an alloy it also counts how the atoms share the space.", "Our own script averages the atoms' charges, and gives any maximum of the density on a bond between two like atoms of a non-metal or metalloid to those atoms.", "Electrons between the atoms, as in an electride, count as an atom's unless the density has a maximum there.", "The values leave out spin–orbit coupling.", "The remaining notes are on the crystal's structure and ground state.", "The magnetic orders were compared without spin–orbit coupling, which is strong on Rh, and can change which is lowest.", "r²SCAN can give a metal moments that are too large, or that the real one lacks, and can choose the wrong order."], "structure": {"cell": {"a": 8.71, "b": 3.894, "c": 6.188, "beta": 98.33}, "sites": [["Rh", "4i", 0.4273, 0, 0.2919], ["Pd", "2a", 0, 0, 0], ["Pd", "4i", 0.2861, 0, 0.8569], ["Pt", "4i", 0.1408, 0, 0.4256]], "relaxed_in": "r²SCAN", "starting_structure": "a calculated one from the Alexandria database"}, "values": {"mean_charges_e": {"Rh": 0.21, "Pd": 0.0, "Pt": -0.2}, "mean_basin_volumes_Å3": {"Rh": 14.1, "Pd": 14.5, "Pt": 16.1}}, "ground_state": {"method": "r²SCAN", "program": "our DFT code", "energy_above_hull_meV_per_atom": 36, "magnetic_order": "ferromagnetic"}, "run_times": {"this_property": ["Our DFT code, r²SCAN single point with Bader charges (7 atoms, 864 k-points, spin-polarised): 57 s on 16 vCPUs (AMD EPYC)."]}}